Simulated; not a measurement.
{"film": "amorphous In–Zn oxide (In:Zn = 5:1)", "defect": "one added H", "method": "Plane-wave PAW DFT in VASP 6.6.1, with the potentials In_d, Ga_d_GW, Zn, O and H, at 450 eV, in a periodic amorphous cell of about 72 metal atoms, made self-consistent at the one k-point (¼, ¼, ¼). Each run begins with a rough one in PBEsol, which in a charged cell gives a BRMIX warning, as it starts from neutral atoms. Every run is a single point at a structure that r²SCAN relaxed in our DFT code, in a cell that a learned potential had quenched. A defect's structure is a minimum from a search about one site. It needn't be the lowest there, nor its charge the stable one. The cell has one defect for about 100 O, and a uniform background cancels any charge. Its O are matched to the perfect film's by the least movement, which also names any vacant site, and a distance from the defect is from the nearest of that site and its H. r²SCAN and LAK are meta-GGAs, and HSE06 is a screened hybrid. A quadrupole coupling, as NMR sees it, is C_Q = eQV_zz/h, where V_zz is the largest principal value in size of the electric field gradient at the nucleus, with the atoms at rest and no spin. η is that tensor's asymmetry, from 0 to 1, and near 1 the sign of C_Q means little. Q is 2.85783 for ²H, −25.58 for ¹⁷O, 772 for ¹¹⁵In, 107 for ⁷¹Ga and 122 for ⁶⁷Zn, in mb (Pyykkö, Mol. Phys. 116, 1328, 2018), the last good to 8%. The cores are frozen, so their polarisation is left out. The atoms described are any H, any hydroxyl's O, the nearest metal to any H on metal and, where electrons are trapped, the nearby metal or pair of metals whose spheres gain most s electrons in r²SCAN. Beside an H, those must also match the metals that hold the electrons in our DFT code. If that leaves no O or no metal, the most changed one is added, which is that within 4 Å whose 1s level the defect moves most, up or down. In, Ga and Zn count as bonded to O within 2.65, 2.35 and 2.5 Å, and to H within 2.45, 2.2 and 2.25, and H to O within 1.3.", "film's_making": "The film is modelled by 7 cubic, periodic and stoichiometric cells of 174 atoms, with no surface and no hydrogen of their own. A learned potential cooled each from a melt, at 30 K/ps from 1,900 to 700 K, at no pressure. Most compositions were cooled more slowly, but those like this one then tend to crystallise. 1 more of this film's cells was dropped for beginning to crystallise. r²SCAN relaxed the cells to zero pressure, though a cube keeps a shear stress of about 1 GPa, and aged them: it put a vacancy (neutral, and +2) or a proton at each O, or a hydride beside each metal atom, relaxed, undid that and relaxed again, and kept any form that was over 0.04 eV lower with no O–O or metal–metal bond. A wider search can still find lower ones. A sputtered or ALD film isn't made so, and its structure may differ.", "known_errors": "Against PySCF's r²SCAN with all electrons in 11 small molecules, the gradients at In, Ga and Zn were on average 10 to 12% too small with the usual potentials, and 2 to 4% with semicore ones, which free the next s and p shells. With either they were about 4% too small at O, and 3% too large at H. In four cells of amorphous InGaZnO₄, semicore potentials raised In's by 10%, Ga's by 9% and Zn's by 4%. No value here is corrected for that. In five defects' cells with the usual potentials, a cutoff of 600 eV or four k-points moved an element's in r²SCAN by under 1% on average. No larger cell was tried, and no second code has repeated a film.", "lab_check": "Against seven measured couplings of Zn, Ga and O in crystalline oxides and hydroxides, r²SCAN's median miss was 20%, which misses our bar of 15%, LAK's 20% and HSE06's 18%. r²SCAN's were 20 to 26% too small at three Ga, 43% at the one Zn, and up to 17% too large at three O. With semicore potentials, which we tried afterwards, its median miss was 18%. We found none at In or H, or in a film.", "series": "Quadrupole couplings: added H atoms in amorphous In–Zn oxide (In:Zn = 5:1)", "cell": {"name": "cell 5, site 113", "atoms_with_no_defect": "In60 Zn12 O102", "side_Å": 13.24, "film's_density_g/cm³": 6.63}, "charge": "−1", "hydrogen_is": "a hydroxyl", "atoms_within_4_Å_of_the_defect_or_described_below,_by_their_numbers_in_this_cell,_xyz_in_Å": "H 174: 0.00 0.00 0.00; O 113: -0.14 -0.90 -0.34; O 105: 0.06 1.62 0.71; Zn 62: 1.02 -2.26 0.51; In 36: 1.34 0.68 2.13; In 31: -1.86 1.81 -0.31; In 13: -0.71 -0.81 -2.45; O 85: -2.28 0.33 -1.65; O 103: 2.52 -0.85 1.04; O 99: -0.54 -0.12 2.90; In 2: 1.54 2.65 -0.39; O 117: -3.08 0.64 1.10; In 50: -2.26 -1.17 2.17; O 125: 1.25 -1.48 -2.79; O 106: -0.28 2.96 -1.68; O 144: 3.15 1.05 -0.90; O 169: -0.36 -3.67 -0.29; In 42: 3.47 -1.08 -0.95; O 121: 0.80 -2.97 2.36; O 168: 2.82 2.17 1.63; O 170: 2.50 -2.94 -0.73; O 151: 1.84 1.55 -3.17", "about_this_form": ["In r²SCAN this form's highest filled level lies over the conduction edge or within 0.3 eV of it, so in a larger cell the band may take its electrons.", "The perfect film here is a lower form of the cell, to which the search for this defect led.", "Its H is bonded as at charge +1, and metals nearby trap the two further electrons. Except in Ga-rich films with no In, such forms nearly always lie over their site's form at +1 in HSE06, even with the Fermi level at the conduction edge.", "The film doesn't go back once this defect is undone, so its changes include a lasting rearrangement."], "nuclei": [{"nucleus": "²H of atom 174", "is": "a hydroxyl's H", "neighbours_(and_how_many_O_each_metal_has)": "nearest O at 0.974 and 1.77 Å; its O has Zn at 1.97 Å (5 O), In at 2.18 Å (5 O)", "C_Q_MHz": {"r²SCAN": 0.256, "LAK": 0.255, "HSE06": 0.258}, "η": {"r²SCAN": 0.11, "LAK": 0.11, "HSE06": 0.11}}, {"nucleus": "¹⁷O of atom 113", "is": "a hydroxyl's O", "neighbours_(and_how_many_O_each_metal_has)": "Zn at 1.97 Å (5 O), In at 2.18 Å (5 O); H at 0.974 Å", "from_the_defect_Å": 0.97, "in_the_perfect_film": "In at 2.04 Å (5 O), In at 2.06 Å (6 O), In at 2.10 Å (5 O)", "moved_from_there_Å": 2.41, "in_the_perfect_film_in_r²SCAN": {"C_Q_MHz": -3.9, "η": 0.96}, "C_Q_MHz": {"r²SCAN": 5.85, "LAK": 5.81, "HSE06": 6.11}, "η": {"r²SCAN": 0.86, "LAK": 0.98, "HSE06": 0.82}}, {"nucleus": "¹¹⁵In of atom 50", "is": "a metal with a share of the trapped electrons", "neighbours": "O at 2.14, 2.25, 2.26 and 2.27 Å; nearest metal In at 3.03 Å", "from_the_defect_Å": 3.35, "in_the_perfect_film": "O at 2.04, 2.08, 2.15, 2.20 and 2.22 Å; nearest metal In at 3.10 Å", "moved_from_there_Å": 0.32, "s_electrons_gained_in_r²SCAN": 0.12, "in_the_perfect_film_in_r²SCAN": {"C_Q_MHz": 173, "η": 0.92}, "C_Q_MHz": {"r²SCAN": -155, "LAK": -166, "HSE06": -169}, "η": {"r²SCAN": 0.48, "LAK": 0.37, "HSE06": 0.39}}], "other_atoms_within_4_Å": {"columns": "the atom (and its neighbours), its distance from the defect in Å, C_Q in MHz in the perfect film in r²SCAN, the same here in r²SCAN, LAK and HSE06, and η here in r²SCAN", "rows": ["O 105 (In4) 1.77 -3.19 -2.82 -2.71 -2.94 0.45", "Zn 62 (5 O, was 4 O) 2.53 38.4 8.1 8.3 8.1 0.81", "In 36 (6 O) 2.61 162 149 149 156 0.36", "In 31 (6 O) 2.61 -283 -313 -311 -328 0.31", "In 13 (5 O, was 4 O) 2.67 272 -191 -190 -200 0.47", "O 85 (In4, was In3) 2.83 3.88 2.06 1.94 2.26 0.48", "O 103 (In3Zn) 2.86 2.92 3.30 3.13 3.47 0.60", "O 99 (In4) 2.95 2.93 3.02 2.91 3.06 0.34", "In 2 (6 O) 3.09 -295 -285 -283 -301 0.38", "O 117 (In3Zn) 3.34 1.97 -2.14 -1.96 -2.14 0.62", "O 125 (In3) 3.39 3.86 4.39 4.05 4.62 0.22", "O 106 (In4) 3.41 1.95 -1.66 -1.48 -1.82 0.73", "O 144 (In4) 3.45 2.18 2.31 2.22 2.44 0.73", "O 169 (InZn3) 3.70 -2.34 -1.45 -1.29 -1.52 0.55", "In 42 (5 O) 3.76 230 219 217 230 0.59", "O 121 (In2Zn2) 3.88 3.66 3.64 3.41 3.86 0.41", "O 168 (In4) 3.92 2.70 2.60 2.42 2.78 0.82", "O 170 (In3Zn) 3.93 -1.87 -1.90 -1.81 -2.04 0.50", "O 151 (In3) 3.98 5.23 5.26 4.91 5.56 0.34"]}, "run_times": ["r²SCAN ground state, with core levels and field gradients, in VASP, 2 runs (174 to 175 atoms): 374 to 499 s each on 16 vCPUs (AMD EPYC, Intel Xeon).", "LAK ground state, with core levels and field gradients, in VASP (175 atoms): 557 s on 16 vCPUs (Intel Xeon).", "HSE06 ground state, with core levels and field gradients, in VASP (175 atoms): 2,512 s on 16 vCPUs (AMD EPYC)."]}